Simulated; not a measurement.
{"formula": "Fr2EuAgF6", "space_group": "Fm-3m", "property": "effective masses", "method": {"name": "r²SCAN without spin–orbit coupling or phonons, as the bare bands' conductivity masses, averaged over each edge's carriers at 300 K", "program": "The DFT code and BoltzTraP2 26.3.1", "known_error": "We have no test on magnets or on bands as narrow as its electrons', whose masses depend strongly on the functional, and whose real carriers often hop as small polarons."}, "notes": ["The distance to the next band is the least at one k-point, among the states within 0.1 eV of the edge.", "The masses are averaged over magnetic domains.", "Spin–orbit coupling on its heavy atoms can change the masses markedly.", "The moments are held in their order, which a real crystal may have lost at 300 K. Another order, even of nearly the same energy, can halve or double a heavy mass.", "The remaining notes are on the crystal's structure and ground state.", "Nearly all the compounds of Fr from which the hull is built are copies of like elements' compounds, so a missing competing phase is likelier than usual.", "r²SCAN puts Eu's filled 4f levels too high, which narrows the gap of a compound of divalent Eu or closes it, and its volume can be 5% too small. It also binds trivalent Eu too weakly, by about 0.6 eV for each Eu atom beyond its usual error, in our test against measurement.", "Beside the open 4f shell of trivalent Ce, Eu or Yb, the gap in r²SCAN usually opens at the 4f levels, and was 4 to 8 times too narrow in our tests on five oxides.", "r²SCAN can choose the wrong magnetic order, or give one to a crystal that really has none."], "caution": "Some of these results are doubtful; see the notes after them.", "values": {"electron_mass_mₑ": 13, "electron_density_of_states_mass_mₑ": 12, "effective_density_of_conduction_states_at_300_K_per_cm3": 9.9e+20, "distance_to_the_next_conduction_band_of_its_spin_eV": 3.24, "hole_mass_mₑ": 2.2, "hole_density_of_states_mass_mₑ": 3.6, "effective_density_of_valence_states_at_300_K_per_cm3": 1.7e+20, "distance_to_the_next_valence_band_of_its_spin_eV": 0.04}, "structure": {"cell": {"a": 9.35}, "sites": [["Fr", "8c", 0.25, 0.25, 0.25], ["Ag", "4a", 0, 0, 0], ["Eu", "4b", 0.5, 0.5, 0.5], ["F", "24e", 0.2608, 0, 0]], "relaxed_in": "r²SCAN", "starting_structure": "a guess, made by putting other elements into another crystal's structure, with its cell estimated from like compounds, by learned potentials and a fit to DFT's volumes"}, "ground_state": {"method": "r²SCAN", "program": "dft", "energy_above_hull_meV_per_atom": 0, "magnetic_order": "antiferromagnetic", "kind_of_order_is_decided_in_this_method": false}, "notes_on_the_results": {"notes": ["The gap of these bands, 0.34 eV, is well under HSE06's, 2.84, so their edges may be other states than the real ones, or have other shapes.", "The magnetic cell is twice as large as the crystal's primitive cell. That folds the bands, so the next band can be the same one, brought from another wavevector.", "The remaining notes are on the crystal's structure and ground state.", "Its Eu has a moment of about 6 μB, which marks it as trivalent, or nearly so. The real trivalent ion has no moment in its ground state, since its orbital moment, which is left out here, cancels its spin. r²SCAN also puts its one empty majority-spin 4f level at or just above the Fermi level, which closes any real gap or makes it far too narrow.", "The magnetic order is undecided, since the lowest states are too close to rank with confidence.", "A distortion to a lower symmetry strains the crystal by up to 0.4% and shifts atoms by up to 0.03 Å, which is averaged out in the structure that is given."]}, "run_times": {"this_property": ["r²SCAN single point with band energies, 6 runs (20 atoms, 96 k-points, spin-polarised): from 34 s (bands at 1 k-point) to 7.2 min (bands at 320 k-points) on 16 vCPUs, summing to 14 min.", "BoltzTraP2, band interpolation and Boltzmann transport (20 atoms, 10 bands, 436 irreducible k-points): 6 s on 4 vCPUs (AMD EPYC).", "Together these used 3.6 vCPU-hours."]}}